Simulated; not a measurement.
{"formula": "Hf2MoIr", "space_group": "Fm-3m", "property": "magnetic moments under pressure", "method": {"name": "r²SCAN, from cells of slightly less and more volume with the shape and atoms relaxed, at 0 K", "program": "dft", "known_error": "In our tests of r²SCAN on three strongly magnetic metals, the net moment's fall with pressure was within 12% of the measured one in two of them, but three times too small in YFe₂, and in 29 crystals whose d ln m/d ln V was 1 or more, another meta-GGA found no magnetic order in half, and typically differed by a factor of two in the rest."}, "notes": ["The values leave out spin–orbit coupling."], "caution": "The crystal's structure or ground state is in some doubt; see the notes after the results.", "structure": {"cell": {"a": 6.537}, "sites": [["Hf", "8c", 0.25, 0.25, 0.25], ["Mo", "4a", 0, 0, 0], ["Ir", "4b", 0.5, 0.5, 0.5]], "relaxed_in": "r²SCAN", "starting_structure": "a calculated one from the Materials Project"}, "values": {"log_moment_slope_with_log_volume": 8.52, "hydrostatic_bulk_modulus_GPa": 201}, "ground_state": {"method": "r²SCAN", "program": "dft", "energy_above_hull_meV_per_atom": 12, "magnetic_order": "ferromagnetic", "kind_of_order_is_decided_in_this_method": false}, "notes_on_the_results": {"notes": ["With 2% less and more volume (steps of 0.02 in ln V), and the shape and atoms relaxed, in the same magnetic order, the pressure changes by +4.17 and −3.85 GPa, which is a bulk modulus of 201 GPa.", "The integral of the spin density's size, which is 0.07 μB per atom, changes by −18.92% when squeezed and by +15.14% when stretched, so d ln m/d ln V is 8.52. The net moment changes by −0.036 and +0.027 μB per formula unit.", "The remaining notes are on the crystal's structure and ground state.", "The magnetic order is undecided, since the lowest states are too close to rank with confidence. DFT often gives a metal weak moments that the real one lacks, so this one's may not be real."]}, "run_times": {"this_property": ["r²SCAN relaxation in a fixed cell, 3 runs (4 atoms, 15×15×15 k-mesh, spin-polarised, 1 step): 11 to 15 s each on 16 vCPUs (AMD EPYC), summing to 39 s."]}}